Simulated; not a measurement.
{"formula": "CsRbAgCl4", "space_group": "Cmcm", "property": "optical response and colour of a metal", "method": {"name": "r²SCAN+rVV10", "program": "dft", "known_error": "In our tests on 21 metals, its reflectance near 633 nm missed the measured one by 4 percentage points in the median, but by 19 to 28 in copper, TiN and AuAl₂, and in an earlier test by 38 in VN."}, "notes": ["The spectrum is that of independent particles, without local fields or spin–orbit coupling. The free electrons' damping isn't calculated, but taken as 0.1 eV. The transitions between bands are smeared by 0.1 eV, and their lifetimes, which would smooth peaks and dips, are left out.", "A reflectance is a flat surface's at normal incidence, and the colour is that of its mirror reflection in daylight. They and ε are means over polarisations. The film is free-standing and has that mean ε, and the sunlight is AM1.5G. The sphere is far smaller than the wavelength, and a value for a range is a mean over photon energy. The dip is the lowest clear local minimum from 390 to 750 nm, and its place is only rough.", "The lowest plasmon is taken as the first energy at which ε₁ rises through zero with an ε₂ under 2, or under 5 if that zero is sharp. The strongest peak of energy loss can lie far higher."], "caution": "The crystal's structure or ground state is in some doubt; see the notes after the results.", "structure": {"cell": {"a": 7.136, "b": 16.66, "c": 7.125}, "sites": [["Cs", "4c", 0, 0.1048, 0.25], ["Rb", "4c", 0, 0.389, 0.25], ["Ag", "4c", 0, 0.7475, 0.25], ["Cl", "4c", 0, 0.5895, 0.25], ["Cl", "4c", 0, 0.9039, 0.25], ["Cl", "8d", 0.25, 0.25, 0]], "relaxed_in": "r²SCAN+rVV10", "starting_structure": "a calculated one from the Alexandria database"}, "values": {"unscreened_plasma_energy_of_free_electrons_eV": 1.79, "least_unscreened_plasma_energy_over_polarisations_eV": 0.28, "polarisation_of_plasmon_and_onset": "along c", "lowest_plasmon_eV": 1.61, "interband_onset_eV": null, "width_of_clear_window_above_plasmon_eV": 0.16, "reflectance_percent": {"450 nm": 10, "550 nm": 4, "633 nm": 10, "650 nm": 16}, "permittivity_at_633_nm": {"ε1": 0.38, "ε2": 1.1}, "dip_in_reflectance": {"wavelength_nm": 400, "reflectance_percent": 2}, "interband_ε2": {"0.5 eV": 14, "0.75 eV": 5.1, "1 eV": 0.85, "1.25 eV": 0.39, "1.5 eV": 0.56, "2 eV": 0.71, "3 eV": 0.26, "5 eV": 0.01}, "colour_CIELAB": {"L*": 27, "a*": 20, "b*": -15, "C*": 25}, "sunlight_absorbed_by_an_opaque_piece_percent": 71, "daylight_through_a_10_nm_film_percent": 92, "width_of_hyperbolic_range_eV": 0.89, "absorption_of_a_small_sphere_in_water_um2_per_um3": {"400 to 700 nm": 9.1, "700 to 1350 nm": 23}, "mean_interband_ε2_from_800_to_2500_nm": 3.7}, "ground_state": {"method": "r²SCAN+rVV10", "program": "dft", "energy_above_hull_meV_per_atom": 32, "magnetic_order": "none"}, "notes_on_the_results": {"notes": ["The free electrons' plasma energy is 1.79 eV (2.2 along a, 0.3 along b and 2.2 along c). The plasmon is given for light polarised along c, where the crystal conducts best. With the transitions between bands, the lowest plasmon lies at 1.61 eV, where that polarisation's ε₁ rises through zero and ε₂, with the free electrons' part, is 0.40. By axis, the lowest plasmons are: 1.61 eV along a, 1.93 eV along b and 1.61 eV along c.", "Up to 8 eV, the mean ε₂ of the transitions between bands has local peaks of 14 at 0.5 eV, 3.1 at 1.8 eV, 1.8 at 2.8 eV and 1.7 at 6.4 eV. For light polarised along c, the ε₂ of the transitions between bands is already over 1 at 0.3 eV, the lowest energy that is looked at, so no onset is given. But it falls under 1 higher up. Counting only energies below 5 eV, it stays there longest from 1.95 eV, and that stretch ends at 5.52 eV. It stays under 1 from the plasmon up to 1.77 eV, which is a clear window of 0.16 eV.", "At 633 nm, depending on the polarisation, it reflects 11% along a, 9% along b and 11% along c, a contrast of 3 points by the unrounded values.", "Between 0.5 and 5 eV, a small sphere of it in water absorbs with its most prominent peak at 1.21 eV, where its cross-section for each volume is 104 μm² per μm³ and ε is −3.4 + 0.81i for the polarisation that absorbs most. The sphere's plasmon needs ε₁ near −3.5 and a small ε₂.", "From 0.66 eV to 1.55 eV the crystal is hyperbolic: ε₁ is negative for one polarisation and positive for another, and in both larger in size than ε₂. The loss matters least at 1.12 eV, where ε is −4.7 + 1.1i along a, 5.0 + 0.03i along b and −4.7 + 1.1i along c. Its lower end is set by the negative ε₁, and just beyond it ε is −19 + 19i along a. Its upper end is set by the negative ε₁, and just beyond it ε is −0.33 + 0.37i along c.", "The remaining notes are on the crystal's structure and ground state.", "By the formula's charges, there are holes on its Ag or its anions, which r²SCAN+rVV10 may spread too far. So the real crystal may have moments or a gap, as most other salts with such holes do in our calculations."]}, "run_times": {"this_property": ["r²SCAN+rVV10 single point with independent-particle optics (14 atoms, 144 k-points, 36-point k-mesh for the optics, 180 bands, k·p interpolation between the k-points): 42 s on 16 vCPUs (Intel Xeon)."]}}